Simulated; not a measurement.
{"formula": "Nd3MnGaS7", "space_group": "P6_3", "property": "Bader charges", "method": {"name": "r²SCAN, with Bader's analysis of the density", "program": "our DFT code", "known_error": "In our tests on ten compounds of lanthanides with 4f in the core, our DFT code's charge on the lanthanide was 0.03 to 0.08 e higher than VASP's, and no other element's differed by more."}, "notes": ["Sites are numbered by element in the order of the structure's list, and are given only where an element's atoms differ by 0.05 e or more.", "A Bader charge is not an oxidation state: in a salt it's usually smaller, and in an alloy it also counts how the atoms share the space.", "Our own script averages the atoms' charges, and gives any maximum of the density on a bond between two like atoms of a non-metal or metalloid to those atoms.", "The remaining notes are on the crystal's structure and ground state.", "Nd is calculated as trivalent, with its 4f electrons held in the core, so their moment and levels are left out. Its PAW file is pslibrary's, regenerated with an added f projector that was set by agreement with VASP.", "r²SCAN can choose the wrong magnetic order, or give one to a crystal that really has none."], "caution": "The crystal's structure or ground state is in some doubt; see the notes after the results.", "values": {"mean_charges_e": {"Nd": 1.99, "Mn": 1.21, "Ga": 1.32, "S": -1.22}, "charges_of_unlike_sites_e": {"S1": -1.17, "S2": -1.3, "S3": -1.15}, "mean_basin_volumes_Å3": {"Nd": 18.9, "Mn": 10.9, "Ga": 11.6, "S": 26.8}}, "structure": {"cell": {"a": 10.011, "c": 6.154}, "sites": [["Nd", "6c", 0.1483, 0.3772, 0], ["Mn", "2a", 0, 0, 0.3019], ["Ga", "2b", "1/3", "2/3", 0.4212], ["S", "2b", "1/3", "2/3", 0.7854], ["S", "6c", 0.0963, 0.2375, 0.5658], ["S", "6c", 0.0953, 0.5754, 0.2711]], "relaxed_in": "r²SCAN", "starting_structure": "a calculated one from the Materials Project"}, "ground_state": {"method": "r²SCAN", "program": "our DFT code", "energy_above_hull_meV_per_atom": 0, "magnetic_order_without_4f_moments": "antiferromagnetic"}, "notes_on_the_results": {"notes": ["The remaining notes are on the crystal's structure and ground state.", "Without a U, the gap in r²SCAN of a compound with moments on an open d shell can be several times too narrow."]}, "run_times": {"this_property": ["Our DFT code, r²SCAN single point with Bader charges (24 atoms, 96 k-points, spin-polarised): 56 s on 16 vCPUs (AMD EPYC)."]}}